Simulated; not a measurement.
{"formula": "Ba6Hf5S16", "space_group": "I4/mmm", "property": "Seebeck coefficient against doping and temperature", "of": {"carriers": "electrons"}, "method": {"name": "Boltzmann equation at a constant relaxation time, on HSE06's bands with spin–orbit coupling, as our own script fitted them to its levels and r²SCAN's", "program": "The DFT code and BoltzTraP2 26.3.1", "known_error": "In our tests on 16 doped crystals with gaps under 1 eV in r²SCAN, it missed 66 measured coefficients by 20 μV/K in the median, and nine in ten by under 70. Our checks add no k-points between the lines that a note describes, so a value can occasionally be off by several times what they show, above all where many bands cross near an edge, as in a supercell."}, "notes": ["Each mass is that of one parabolic band with as many electrons and the same conductivity or Seebeck coefficient.", "While one sign of carrier conducts, the coefficient depends on how the relaxation time changes with energy, and not on its length. The second set of values has scattering in proportion to the density of states, which in doped crystals missed measurements by more, nearly always falling short, and sometimes had the wrong sign.", "Doping only moves the Fermi level in the static crystal's bands, which is crude at 10²¹ per cm³. Phonon drag and polarons are left out, and whether the crystal can be so doped or so heated isn't calculated."], "caution": "Some of these results are doubtful; see the notes after them.", "structure": {"cell": {"a": 4.968, "c": 55.343}, "sites": [["Ba", "4e", 0, 0, 0.2821], ["Ba", "4e", 0, 0, 0.3672], ["Ba", "4e", 0, 0, 0.4555], ["Hf", "2a", 0, 0, 0], ["Hf", "4e", 0, 0, 0.0903], ["Hf", "4e", 0, 0, 0.1813], ["S", "4c", 0, 0.5, 0], ["S", "4e", 0, 0, 0.045], ["S", "4e", 0, 0, 0.135], ["S", "4e", 0, 0, 0.2261], ["S", "8g", 0, 0.5, 0.0897], ["S", "8g", 0, 0.5, 0.1788]], "relaxed_in": "r²SCAN+rVV10", "starting_structure": "a calculated one from the Materials Project"}, "values": {"net_doping_per_cm3": [1e+18, 1e+19, 1e+20, 1e+21], "seebeck_coefficient_microvolt_per_K": {"300 K": [-399, -202, -54, null], "600 K": [-469, -273, -104, null], "900 K": [-523, -327, -151, null]}, "seebeck_coefficient_with_scattering_by_density_of_states_microvolt_per_K": {"300 K": [-388, -192, -25, null], "600 K": [-444, -245, -58, null], "900 K": [-478, -279, -87, null]}, "seebeck_coefficient_by_axis_microvolt_per_K": {"a": {"300 K": [-399, -202, -54, null], "600 K": [-469, -273, -104, null], "900 K": [-522, -326, -150, null]}, "c": {"300 K": [null, null, null, null], "600 K": [null, null, null, null], "900 K": [null, null, null, null]}}, "conductivity_over_relaxation_time_1e18_per_ohm_m_s": {"300 K": [0.098, 0.98, 8.6, null], "600 K": [0.093, 0.92, 8.4, null], "900 K": [0.087, 0.86, 8.0, null]}, "conductivity_over_relaxation_time_by_axis_1e18_per_ohm_m_s": {"a": {"300 K": [0.15, 1.5, 13, null], "600 K": [0.14, 1.4, 13, null], "900 K": [0.13, 1.3, 12, null]}, "c": {"300 K": [null, null, null, null], "600 K": [null, null, null, null], "900 K": [null, null, null, null]}}, "undoped_seebeck_coefficient_microvolt_per_K": {"600 K": -771, "900 K": -512}, "undoped_seebeck_coefficient_with_scattering_by_density_of_states_microvolt_per_K": {"600 K": -1116, "900 K": -746}, "undoped_seebeck_coefficient_by_axis_microvolt_per_K": {"a": {"600 K": -774, "900 K": -514}, "c": {"600 K": null, "900 K": null}}, "undoped_conductivity_over_relaxation_time_1e18_per_ohm_m_s": {"600 K": 2.7e-05, "900 K": 0.0032}, "undoped_conductivity_over_relaxation_time_by_axis_1e18_per_ohm_m_s": {"a": {"600 K": 4e-05, "900 K": 0.0047}, "c": {"600 K": null, "900 K": null}}, "undoped_carriers_of_each_sign_per_cm3": {"600 K": 240000000000000.0, "900 K": 3e+16}, "fermi_level_above_the_conduction_band_bottom_eV": {"300 K": [-0.06, 0.01, 0.17, null], "600 K": [-0.17, -0.04, 0.15, null], "900 K": [-0.3, -0.11, 0.12, null]}, "conductivity_mass_in_electron_masses": {"300 K": [0.29, 0.29, 0.33, null], "600 K": [0.3, 0.31, 0.33, null], "900 K": [0.33, 0.33, 0.35, null]}, "seebeck_mass_in_electron_masses": {"300 K": [0.48, 0.45, 0.39, null], "600 K": [0.41, 0.41, 0.41, null], "900 K": [0.42, 0.42, 0.44, null]}, "highest_power_factor_over_relaxation_time_1e10_W_per_m_K2_s": {"300 K": 4.1, "600 K": 14, "900 K": 28}, "doping_at_that_power_factor_per_cm3": {"300 K": 1e+19, "600 K": 8e+20, "900 K": 8e+20}, "seebeck_coefficient_at_that_power_factor_microvolt_per_K": {"300 K": -169, "600 K": -57, "900 K": -79}, "with_a_coefficient_of_at_least_100_microvolt_per_K": {"highest_power_factor_over_relaxation_time_1e10_W_per_m_K2_s": {"600 K": 9.3, "900 K": 20}, "doping_at_that_power_factor_per_cm3": {"600 K": 5e+19, "900 K": 3e+20}, "seebeck_coefficient_at_that_power_factor_microvolt_per_K": {"600 K": -143, "900 K": -100}}, "gap_of_these_bands_eV": 1.32}, "ground_state": {"method": "r²SCAN+rVV10", "program": "dft", "energy_above_hull_meV_per_atom": 17, "magnetic_order": "none"}, "notes_on_the_results": {"notes": ["The bands are r²SCAN's, corrected by a fit to HSE06's own levels at 36 k-points. Near the edges the fit misses a point that is left out of it by about 3 meV, on average.", "The bands have a gap of 1.32 eV, against a gap of 0.85 eV in r²SCAN with spin–orbit coupling.", "The sums count the calculated bands' states within 1.2 eV of the band edges, with BoltzTraP2's limit on the Fermi function's argument (fd._FD_XMAX) set to 60. For the second set, our script finds the mean squared velocity at each energy in bins of 0.005 meV, on up to eight randomly shifted k-meshes.", "BoltzTraP2 interpolated the bands from 514 k-points that symmetry leaves distinct, and misses further points near the edges by about 1 meV. The crystal's lattice planes lie up to 27.7 Å apart, so each k-point near a band edge was put on a line of 16 across the zone, at right angles to those planes. As a check, the sums were repeated with lines of half as many, and with a Fourier series that is smoother from one line to the next, each time with other random shifts. That changes the given tables of Seebeck coefficients and conductivities by 3% or less, with a coefficient's size taken as at least 86 μV/K and at most 500. Any that it changes by over 5%, or doesn't give, is null, as is an axis's coefficient wherever its conductivity is. So is any mass or power factor that rests on one, or itself changes by over 10%, or whose best doping isn't settled. The values along an axis are null wherever it conducts under 2% as well as the best, since the fit's errors of a few meV can exceed the bands' own dispersion along it.", "The undoped values hang on the gap, and the coefficient above all on the assumption that electrons and holes have the same relaxation time. At 600 and 900 K they hold only for a perfect crystal, since a real one's defects can outnumber so few carriers. At 300 K so few carriers cross the gap that they aren't given.", "A Seebeck coefficient is also null where the Fermi level would lie over 0.5 eV beyond the gap, which wasn't calculated.", "The values without an axis are for grains of all orientations side by side. It can conduct under 5% as well along c as it does at best, so the coefficient there is of little use, and a few carriers of the other sign can set it.", "The highest power factor is sought among the dopings of 10¹⁷ to 10²¹ per cm³ that give the coefficient the carriers' own sign, and leave the Fermi level within 0.5 eV of the gap. At 600 and 900 K it is still rising at one of those limits. At 600 and 900 K its coefficient is under 100 μV/K in size, so the carriers' own conduction of heat would leave a poor thermoelectric.", "The remaining notes are on the crystal's structure and ground state.", "At its size, the gap in r²SCAN+rVV10 is typically 20 to 40% too narrow, by our tests, and can be under half the real one."]}, "run_times": {"this_property": ["r²SCAN single point (27 atoms, 25 k-points): 20 s on 4 vCPUs (AMD EPYC).", "r²SCAN single point (27 atoms, 81 k-points): 13 s on 16 vCPUs (AMD EPYC).", "r²SCAN single point with band energies, 3 runs (27 atoms, 49 k-points): from 10 s (bands at 5 k-points) to 35 s (bands at 21 k-points) on 16 vCPUs, summing to 66 s.", "r²SCAN+SOC single point with band energies, 6 runs (27 atoms, 49 k-points): from 23 s (bands at 6 k-points) to 2.1 min (bands at 43 k-points) on 16 vCPUs, summing to 5.8 min.", "Gaussian-process model of a hybrid's correction to the bands, 3 runs: 1 to 2 s each on 4 vCPUs (Intel Xeon), summing to 4 s.", "HSE06+SOC single point with band energies, 5 runs (27 atoms, 25 k-points, bands at 6 k-points, light settings): 7.4 to 14 min each on 8 vCPUs (AMD EPYC), summing to 56 min.", "r²SCAN+SOC single point with band energies, 8 runs (27 atoms, 49 k-points): from 3.1 min (bands at 54 k-points) to 6.1 min (bands at 53 k-points) on 16 vCPUs (Intel Xeon), summing to 36 min.", "BoltzTraP2, band interpolation and Boltzmann transport, 3 runs (27 atoms, 22 bands): from 12 s (288 irreducible k-points) to 52 s (514 irreducible k-points) on 4 vCPUs (AMD EPYC), summing to 1.9 min.", "Together these used 19 vCPU-hours."]}}